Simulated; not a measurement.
{"formula": "CaLaMg", "space_group": "I4mm", "property": "magnetic ground state among collinear orders", "method": {"name": "r²SCAN", "program": "dft", "known_error": "On metals with no moment on V to Ni or in an f shell in our tests, it told rightly whether a magnet has a net moment or is an antiferromagnet in 4 of 7, gave moments to 7 of 18 that have no magnetic order, and made weak magnets' moments several times too large. Its competing phases and elements may have used any of our builds. Put on one zero, their energies agreed within 0.13 meV per atom in nine of ten, but about one magnetic run in fifty ended in another state."}, "notes": ["The moments are spins alone, and a site's is that within a sphere whose radius is about 0.4 of its atom's shortest bond."], "caution": "Some of these results are doubtful; see the notes after them.", "structure": {"cell": {"a": 3.796, "c": 14.457}, "sites": [["Ca", "2a", 0, 0, 0], ["La", "2a", 0, 0, 0.2953], ["Mg", "2a", 0, 0, 0.6468]], "relaxed_in": "r²SCAN", "starting_structure": "a calculated one from the Alexandria database"}, "values": {"magnetic_order": "antiferromagnetic", "kind_of_order_is_decided_in_this_method": false, "net_moment_μB_per_formula_unit": 0.0, "site_moments_μB": {"La": [0.2, -0.2]}}, "ground_state": {"method": "r²SCAN", "program": "dft", "energy_above_hull_meV_per_atom": 59}, "notes_on_the_results": {"notes": ["By their coarse meshes of k-points, the list's energies can be several meV off.", "Another structure of this formula, one from Alexandria in space group P4/nmm, lies 33 meV per atom below the crystal.", "The magnetic order is undecided, since the lowest states are too close to rank with confidence. The values are for one of them. Spins are parallel out to 7.59 Å, and opposed in all of the La–La pairs at 7.71 Å and in none at 8.49 Å. The spins form alternating (001) layers, 7.2 Å apart. Only some starts reach its moments, and DFT often gives such a metal moments that the real one lacks, so this one's may not be real.", "This is the lowest state found from five collinear starts. The list's distances and energies, per La, are from rougher runs with fewer k-points, on the structure relaxed from parallel spins. With the full k-points, and relaxed only where that promised a gain, this state lies 2.6 meV per La below parallel spins. Relaxing this order promised next to no gain, so its structure is the one to which the parallel start relaxed."]}}